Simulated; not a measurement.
{"formula": "Cr2GaN", "space_group": "P6_3/mmc", "property": "optical response and colour of a metal", "method": {"name": "r²SCAN", "program": "dft", "known_error": "In our tests on 21 metals, its reflectance near 633 nm missed the measured one by 4 percentage points in the median, but by 19 to 28 in copper, TiN and AuAl₂, and in an earlier test by 38 in VN."}, "notes": ["The spectrum is that of independent particles, without local fields or spin–orbit coupling. The free electrons' damping isn't calculated, but taken as 0.1 eV. The transitions between bands are smeared by 0.1 eV, and their lifetimes, which would smooth peaks and dips, are left out.", "A reflectance is a flat surface's at normal incidence, and the colour is that of its mirror reflection in daylight. They and ε are means over polarisations. The film is free-standing and has that mean ε, and the sunlight is AM1.5G. The sphere is far smaller than the wavelength, and a value for a range is a mean over photon energy. The dip is the lowest clear local minimum from 390 to 750 nm, and its place is only rough.", "These are the figures of the magnetic order that is given, and can change much with that order. The plasma energy and colour can be far off if the moments are false. Its magnetic order, with its orbitals, has less symmetry than the structure, and so adds to any difference between polarisations. Domains, or warmth, would average that part out.", "The lowest plasmon is taken as the first energy at which ε₁ rises through zero with an ε₂ under 2, or under 5 if that zero is sharp. The strongest peak of energy loss can lie far higher. Over 8 eV ε₁ often grazes zero, so the plasmon can be many eV wide, and another zero could have counted. Its energy hasn't been tested against measurement.", "The remaining notes are on the crystal's structure and ground state.", "r²SCAN can give a metal moments that are too large, or that the real one lacks, and can choose the wrong order."], "caution": "The crystal's structure or ground state is in some doubt; see the notes after the results.", "structure": {"cell": {"a": 2.881, "c": 12.941}, "sites": [["Cr", "4f", "1/3", "2/3", 0.5898], ["Ga", "2c", "1/3", "2/3", 0.25], ["N", "2a", 0, 0, 0]], "relaxed_in": "r²SCAN", "starting_structure": "a calculated one from the Materials Project"}, "values": {"unscreened_plasma_energy_of_free_electrons_eV": 2.01, "polarisation_of_plasmon_and_onset": "across c", "lowest_plasmon_eV": 13.58, "interband_onset_eV": null, "reflectance_percent": {"450 nm": 47, "550 nm": 47, "633 nm": 54, "650 nm": 56}, "permittivity_at_633_nm": {"ε1": 1.8, "ε2": 22}, "dip_in_reflectance": {"wavelength_nm": 410, "reflectance_percent": 43}, "interband_ε2": {"0.5 eV": 17, "0.75 eV": 27, "1 eV": 26, "1.25 eV": 20, "1.5 eV": 25, "2 eV": 20, "3 eV": 14, "5 eV": 10}, "colour_CIELAB": {"L*": 75, "a*": 3, "b*": 2, "C*": 4}, "sunlight_absorbed_by_an_opaque_piece_percent": 49, "daylight_through_a_10_nm_film_percent": 25, "width_of_hyperbolic_range_eV": null, "absorption_of_a_small_sphere_in_water_um2_per_um3": {"400 to 700 nm": 13, "700 to 1350 nm": 3.6}, "mean_interband_ε2_from_800_to_2500_nm": 24}, "ground_state": {"method": "r²SCAN", "program": "dft", "energy_above_hull_meV_per_atom": 32, "magnetic_order": "antiferromagnetic"}, "notes_on_the_results": {"notes": ["The plasmon is given for light polarised across c, where the crystal conducts best. That polarisation's ε₁ first rises through zero at 0.44 eV, but with an ε₂ of 29 that is too damped to count as a plasmon. The lowest zero that is sharp, or has little loss, is the plasmon at 13.58 eV.", "Up to 8 eV, the mean ε₂ of the transitions between bands has local peaks of 30 at 0.8 eV and 31 at 1.7 eV. For light polarised across c, the ε₂ of the transitions between bands is already over 1 at 0.3 eV, the lowest energy that is looked at, so no onset is given. A clear window, in which it stays under 1 just above the plasmon, is looked for only where the plasmon lies under 5 eV.", "At 633 nm, by axis, ε is −1.1 + 22i across c and 7.7 + 21i along c. Depending on the polarisation, it reflects 56% across c and 50% along c, a contrast of 7 points by the unrounded values.", "The absorption of a small sphere of it in water has no strong, clear peak between 0.5 and 5 eV, but rises to 45 μm² per μm³ by 5 eV. The sphere's plasmon needs ε₁ near −3.5 and a small ε₂.", "From 4.03 eV to 4.98 eV, ε₁ is negative for one polarisation and positive for another, and that is the widest of several such stretches. But to count as hyperbolic it has to be larger in size than ε₂ in both, and no such range is 0.05 eV wide. Within that stretch it comes nearest at 4.13 eV, where ε is −1.1 + 13i across c and 1.2 + 11i along c.", "The order of its spins splits polarisations that the structure makes alike, so its contrast between polarisations and any hyperbolic range may owe something to that order, and aren't given as values.", "The remaining notes are on the crystal's structure and ground state.", "In its magnetic order, a distortion strains the crystal by up to 3.0% and shifts atoms by up to 0.06 Å, which is averaged out in the structure that is given."]}, "run_times": {"this_property": ["r²SCAN single point with independent-particle optics (16 atoms, 468 k-points, 101 empty bands, spin-polarised): 32 min on 16 vCPUs (AMD EPYC)."]}}